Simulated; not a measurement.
{"formula": "Ga7AlAs8", "space_group": "F-43m", "property": "point defect", "of": {"defect": "Mg on Al's site"}, "method": {"name": "HSE06 supercell at one k-point, with the atoms relaxed from where r²SCAN left them after a search in PBEsol, and corrected for its size, with r²SCAN's changes of energy in a larger supercell of 128 atoms", "program": "VASP 6.6.1, with our DFT code for the band gap and the permittivities, and pydefect 0.10.1 for the correction", "known_error": "Only two deep acceptors' levels were checked, which were 0.06 and 0.13 eV deeper than measured; those tests had no larger supercell and no relaxation in the hybrid."}, "notes": ["Charges from +1 to −1 were calculated, in a supercell of 64 atoms whose images lie 11.3 Å apart. There, at one mean-value k-point, away from Γ, VASP relaxed six defect structures with PBEsol, and then, with r²SCAN, the best at each charge that the defect held. A relaxation stops, often at its first step in the second functional, once it is predicted to gain under 4 meV more in the first or 8 meV in the second, and that gain is counted. One that runs out of steps may have up to 50 meV left. The size correction (after Kumagai and Oba) uses a static permittivity of 13.1.", "Only the nearest neighbours are listed, so longer bonds may be left out.", "A shallow level's depth isn't the hybrid's own, since the model takes its mass and permittivity from the study in r²SCAN."], "caution": "Some of these results are doubtful; see the notes after them.", "structure": {"cell": {"a": 11.337}, "sites": [["Ga", "4a", 0, 0, 0], ["Ga", "24g", 0.0002, 0.25, 0.25], ["Al", "4b", 0.5, 0.5, 0.5], ["As", "16e", 0.3751, 0.3751, 0.3751], ["As", "16e", 0.875, 0.875, 0.875]], "relaxed_in": "r²SCAN", "starting_structure": "an ordered model of a disordered alloy, made by putting other elements into a structure from the Materials Project or the Crystallography Open Database and relaxing it with the learned potential PET-OMat"}, "values": {"host_band_gap_eV": 1.46, "stable_charges": [0, -1], "transition_levels": [{"charges": "0/-1", "above_valence_band_eV": 0.04, "below_conduction_band_eV": 1.43, "kind": "shallow acceptor"}]}, "ground_state": {"method": "r²SCAN", "program": "our DFT code", "energy_above_hull_meV_per_atom": 1, "magnetic_order": "none"}, "notes_on_the_results": {"notes": ["VASP then relaxed the perfect cell and two of the defect's structures in HSE06, on the same lattice. The perfect cell's atoms hardly moved. The valence-band top is the perfect cell's highest level, moved by r²SCAN's step from its k-point to the true top, and the gap of 1.5 eV is HSE06's by our DFT code.", "With r²SCAN, VASP also relaxed the states that are stable or nearly so in a larger supercell, of 128 atoms whose images lie 16.0 Å apart, and corrected them likewise. That changed their energies by +0.02 eV at −1. HSE06 wasn't run in that cell, and its energies at those charges are given the same changes.", "As the Fermi level rises through the gap, the defect's charge goes from 0 to −1. (0/−1) is shallow: no deeper state of its hole was found, and a hydrogen-like model with a calculated band mass of 0.45 free-electron masses binds it by roughly 0.036 eV. No positive state was found to be stable in the gap.", "Counting from the valence-band top, the study from r²SCAN's energies, in the same gap, has (0/−1) shallow, about 0.036 eV from the valence-band top by a hydrogen-like model.", "At a charge of −1, it has 4 As at 2.52 Å, where Al had 4 As at 2.45 Å.", "In HSE06 some of the charge is in a band at a charge of 0, so that state is left out.", "The defect's own relaxation in HSE06 gained 0.00 eV at −1.", "These further numbers aren't settled. A state at a charge of 0 isn't counted, since some of the charge is in a band. If it is counted, then by HSE06's own states, at 0 and −1, (0/−1) lies 0.10 eV above the valence-band top. The energy of so spread a hole depends on the cell. At its one k-point, the perfect crystal's highest filled level lies 0.19 eV below the valence-band top, and the hole gains up to 0.09 eV by exchange with itself.", "The remaining notes are on the crystal's structure and ground state.", "At its size, the gap in r²SCAN is typically 20 to 40% too narrow, by our tests, and can be under half the real one."]}, "run_times": {"this_property": ["Our DFT code, r²SCAN single point (16 atoms, 3×3×3 k-mesh): 10 s on 4 vCPUs (AMD EPYC).", "Our DFT code, HSE06 single point (16 atoms, 4×4×4 k-mesh): 46 s on 16 vCPUs (AMD EPYC).", "Our DFT code, r²SCAN single point with band energies (16 atoms, 4×4×4 k-mesh, bands at 4 k-points): 15 s on 4 vCPUs (AMD EPYC).", "Our DFT code, r²SCAN DFPT Γ-point phonons, permittivity and Born charges with their ground state (16 atoms, 4×4×4 k-mesh, 7×7×7 k-mesh for the density and further k-points of its own for the field's response): 89 s on 16 vCPUs (AMD EPYC).", "pydefect, finite-size charge corrections, 7 runs: 2 to 3 s each on 4 vCPUs (AMD EPYC), summing to 19 s.", "Its runs, timed or not, include those on the perfect crystal, and the semilocal search for the defect's structures."]}}